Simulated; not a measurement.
{"formula": "ZnSiF6", "space_group": "R-3", "property": "electric field gradients and quadrupole couplings", "method": {"name": "r²SCAN", "program": "dft", "known_error": "In our tests on 74 crystals, 83 quadrupole couplings of various elements lay typically 10% from the measured ones, and within 25% four times in five, though small ones can be far off."}, "notes": ["The gradients are for atoms at rest. Vzz is the tensor's principal value of largest size. A coupling is the size of eQVzz/h, for the isotope's tabulated quadrupole moment Q (Stone, IAEA, INDC(NDS)-0833, 2021).", "The remaining notes are on the crystal's structure and ground state.", "The gap of a halide in r²SCAN is typically 25 to 35% too narrow, by our tests."], "structure": {"cell": {"a": 4.873, "c": 12.89}, "sites": [["Zn", "3a", 0, 0, 0], ["Si", "3b", 0, 0, 0.5], ["F", "18f", 0.0342, 0.4015, 0.2424]], "relaxed_in": "r²SCAN", "starting_structure": "a calculated one, made by putting other elements into a structure from the Materials Project or the Crystallography Open Database and relaxing it with the learned potential PET-OMat"}, "values": {"sites": {"Zn": {"Vzz_1e21_V_per_m2": -0.46, "asymmetry": 0.0, "Vzz_axis": "along c", "isotope": "67Zn", "quadrupole_coupling_size_MHz": 1.35, "highest_NQR_line_MHz": 0.405}, "Si": {"Vzz_1e21_V_per_m2": -0.099, "asymmetry": 0.0}, "F": {"Vzz_1e21_V_per_m2": 14.8, "asymmetry": 0.18}}}, "ground_state": {"method": "r²SCAN", "program": "dft", "energy_above_hull_meV_per_atom": 0, "magnetic_order": "none"}, "run_times": {"this_property": ["r²SCAN single point with electric field gradients (8 atoms, 432 k-points): 6 s on 4 vCPUs (AMD EPYC)."]}}